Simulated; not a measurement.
{"series": "Ions by the loss of L from IrL (L neutral), in the gas", "what_changes": "the ligand L", "about": "These values are gathered from the members' own records, and the series may have further members that aren't given here. A pair of members is compared in the methods that have both. The methods disagree on it if two put it in opposite orders, each by more than any stated margin, and it's otherwise too close to tell if one is within that margin. Signs are counted likewise. A percentage is null where the mean size is within the margin. Agreement between methods doesn't show that they're right.", "quantities": [{"quantity": "the threshold at 0 K of dissociative ionisation, in eV", "methods_and_checks": ["A threshold is the least energy that an electron has to bring for the parts at rest, with no barrier or resonance calculated, and a negative one means that the step gives out energy. Single points in PySCF, in a triple-zeta basis with diffuse functions (quadruple zeta for CCSD(T)), on ωB97X-D3(BJ) structures, with a shared spin–orbit shift and, unless the value is vertical, zero-point energy. A member may never have been made. Each ion has the lowest form that any start reached. Other isomers weren't searched for, and may lie lower. The check that follows covers only the members that are marked as within it. On 16 measured thresholds of dissociative ionisation (of halomethanes, three hydrides and three carbonyls), ωB97M-V is off by a mean of 0.25 eV (2.1%), which passes the limit of 3% that was set beforehand, as do its trends."], "members": [{"member": "e⁻ + Ir(cod) → Ir⁺ + cod + 2 e⁻ (L = cod, 1,5-cyclooctadiene)", "note": "The methods disagree on the spin of Ir⁺: the triplet is lower in ωB97M-V, by up to 0.13 eV. The relaxed Ir⁺ is taken as the quintet in every method. ωB97M-V lies 0.31 eV outside the other functionals' range for this value, so the main value is unsure. In smaller compounds of transition metals where it did so, CCSD(T) usually lay towards the others. Its own record has more doubts.", "ωB97M-V": 11.85, "PBE0-D3(BJ)": 12.16, "r²SCAN-D4": 12.39, "B2GP-PLYP-D3(BJ)": 12.33}, {"member": "e⁻ + Ir(chd) → Ir⁺ + chd + 2 e⁻ (L = chd, 1,3-cyclohexadiene)", "note": "The methods disagree on the spin of Ir⁺: the triplet is lower in ωB97M-V, by up to 0.13 eV. The relaxed Ir⁺ is taken as the quintet in every method. CCSD(T) is unsure, since its triples move it by 0.81 eV for this value. Its own record has more doubts.", "ωB97M-V": 10.94, "PBE0-D3(BJ)": 11.22, "r²SCAN-D4": 11.49, "B2GP-PLYP-D3(BJ)": 11.39, "CCSD(T)": 11.13}, {"member": "e⁻ + Ir(C4H6) → Ir⁺ + 1,3-C4H6 + 2 e⁻ (L = C4H6, butadiene)", "note": "The methods disagree on the spin of Ir⁺: the triplet is lower in ωB97M-V, by up to 0.13 eV. The relaxed Ir⁺ is taken as the quintet in every method. CCSD(T) is unsure, since its triples move it by 0.76 eV for this value. Its own record has more doubts.", "ωB97M-V": 10.86, "PBE0-D3(BJ)": 11.12, "r²SCAN-D4": 11.36, "B2GP-PLYP-D3(BJ)": 11.18, "CCSD(T)": 10.95}, {"member": "e⁻ + Ir(C2H4) → Ir⁺ + C2H4 + 2 e⁻ (L = C2H4, ethylene)", "note": "The methods disagree on the spin of Ir⁺: the triplet is lower in ωB97M-V, by up to 0.13 eV. The relaxed Ir⁺ is taken as the quintet in every method. CCSD(T) is unsure, since its triples move it by 0.60 eV for this value.", "ωB97M-V": 10.76, "PBE0-D3(BJ)": 10.9, "r²SCAN-D4": 11.05, "B2GP-PLYP-D3(BJ)": 10.97, "CCSD(T)": 10.7}, {"member": "e⁻ + Ir(CO) → Ir⁺ + CO + 2 e⁻ (L = CO, carbonyl)", "note": "The methods disagree on the spin of Ir⁺: the triplet is lower in ωB97M-V, by up to 0.13 eV. The relaxed Ir⁺ is taken as the quintet in every method. CCSD(T) is unsure, since its triples move it by 0.68 eV for this value.", "ωB97M-V": 11.35, "PBE0-D3(BJ)": 11.68, "r²SCAN-D4": 11.98, "B2GP-PLYP-D3(BJ)": 11.73, "CCSD(T)": 11.37}, {"member": "e⁻ + Ir(NO) → Ir⁺ + NO + 2 e⁻ (L = NO, nitrosyl)", "note": "The methods disagree on the spin of Ir⁺: the triplet is lower in ωB97M-V, by up to 0.13 eV. The relaxed Ir⁺ is taken as the quintet in every method. ωB97M-V is 0.54 eV from CCSD(T) for this value, so the main value is unsure. Its own record has more doubts.", "ωB97M-V": 11.05, "PBE0-D3(BJ)": 11.52, "r²SCAN-D4": 12.02, "B2GP-PLYP-D3(BJ)": 12.21, "CCSD(T)": 11.58}, {"member": "e⁻ + Ir(N2) → Ir⁺ + N2 + 2 e⁻ (L = N2, dinitrogen)", "note": "The methods disagree on the spin of Ir⁺: the triplet is lower in ωB97M-V, by up to 0.13 eV. The relaxed Ir⁺ is taken as the quintet in every method. CCSD(T) is unsure, since its triples move it by 0.65 eV for this value.", "ωB97M-V": 9.68, "PBE0-D3(BJ)": 9.9, "r²SCAN-D4": 10.16, "B2GP-PLYP-D3(BJ)": 9.9, "CCSD(T)": 9.59}, {"member": "e⁻ + Ir(CNMe) → Ir⁺ + CNMe + 2 e⁻ (L = CNMe, methyl isocyanide)", "note": "The methods disagree on the spin of Ir⁺: the triplet is lower in ωB97M-V, by up to 0.13 eV. The relaxed Ir⁺ is taken as the quintet in every method. CCSD(T) is unsure, since its triples move it by 0.66 eV for this value.", "ωB97M-V": 11.38, "PBE0-D3(BJ)": 11.7, "r²SCAN-D4": 11.95, "B2GP-PLYP-D3(BJ)": 11.78, "CCSD(T)": 11.43}, {"member": "e⁻ + Ir(PF3) → Ir⁺ + PF3 + 2 e⁻ (L = PF3, trifluorophosphine)", "note": "The methods disagree on the spin of Ir⁺: the triplet is lower in ωB97M-V, by up to 0.13 eV. The relaxed Ir⁺ is taken as the quintet in every method.", "ωB97M-V": 11.27, "PBE0-D3(BJ)": 11.42, "r²SCAN-D4": 11.67, "B2GP-PLYP-D3(BJ)": 11.6, "CCSD(T)": 11.34}, {"member": "e⁻ + Ir(PH3) → Ir⁺ + PH3 + 2 e⁻ (L = PH3, phosphine)", "note": "The methods disagree on the spin of Ir⁺: the triplet is lower in ωB97M-V, by up to 0.13 eV. The relaxed Ir⁺ is taken as the quintet in every method.", "ωB97M-V": 10.81, "PBE0-D3(BJ)": 10.96, "r²SCAN-D4": 11.12, "B2GP-PLYP-D3(BJ)": 11.13, "CCSD(T)": 10.85}, {"member": "e⁻ + Ir(PMe3) → Ir⁺ + PMe3 + 2 e⁻ (L = PMe3, trimethylphosphine)", "note": "The methods disagree on the spin of Ir⁺: the triplet is lower in ωB97M-V, by up to 0.13 eV. The relaxed Ir⁺ is taken as the quintet in every method. CCSD(T) is unsure, since its triples move it by 0.63 eV for this value.", "ωB97M-V": 11.4, "PBE0-D3(BJ)": 11.59, "r²SCAN-D4": 11.79, "B2GP-PLYP-D3(BJ)": 11.83, "CCSD(T)": 11.51}, {"member": "e⁻ + Ir(NH3) → Ir⁺ + NH3 + 2 e⁻ (L = NH3, ammine)", "note": "The methods disagree on the spin of Ir⁺: the triplet is lower in ωB97M-V, by up to 0.13 eV. The relaxed Ir⁺ is taken as the quintet in every method. In the reference determinant of B2GP-PLYP-D3(BJ), Ir(NH3) is a mixture of spins (⟨S²⟩ is 0.95, against 0.75 for a pure doublet), which makes B2GP-PLYP-D3(BJ) less sure.", "ωB97M-V": 9.85, "PBE0-D3(BJ)": 9.8, "r²SCAN-D4": 9.87, "B2GP-PLYP-D3(BJ)": 9.8, "CCSD(T)": 9.72}], "agreement": {"margin": 0.05, "all methods": {"on_each_member's_sign": {"agree": 12, "disagree": 0}, "on_each_pair's_order": {"agree": 55, "disagree": 7, "too_close_to_tell": 4}}, "PBE0-D3(BJ) against ωB97M-V": {"on_each_member's_sign": {"agree": 12, "disagree": 0}, "on_each_pair's_order": {"agree": 59, "disagree": 2, "too_close_to_tell": 5}, "mean_difference": 0.231, "mean_absolute_difference_as_percent_of_the_mean_size": 2.2, "mean_absolute_difference_in_changes_between_members_as_percent_of_their_mean_size": 21.1}, "r²SCAN-D4 against ωB97M-V": {"on_each_member's_sign": {"agree": 12, "disagree": 0}, "on_each_pair's_order": {"agree": 56, "disagree": 4, "too_close_to_tell": 6}, "mean_difference": 0.471, "mean_absolute_difference_as_percent_of_the_mean_size": 4.3, "mean_absolute_difference_in_changes_between_members_as_percent_of_their_mean_size": 35.9}, "B2GP-PLYP-D3(BJ) against ωB97M-V": {"on_each_member's_sign": {"agree": 12, "disagree": 0}, "on_each_pair's_order": {"agree": 56, "disagree": 5, "too_close_to_tell": 5}, "mean_difference": 0.388, "mean_absolute_difference_as_percent_of_the_mean_size": 3.6, "mean_absolute_difference_in_changes_between_members_as_percent_of_their_mean_size": 39.4}, "CCSD(T) against ωB97M-V": {"on_each_member's_sign": {"agree": 11, "disagree": 0}, "on_each_pair's_order": {"agree": 45, "disagree": 4, "too_close_to_tell": 6}, "mean_difference": 0.0745, "mean_absolute_difference_as_percent_of_the_mean_size": 1.2, "mean_absolute_difference_in_changes_between_members_as_percent_of_their_mean_size": 29.0}}}, {"quantity": "the threshold at 0 K of dissociative attachment, with the electron on what remains, in eV", "methods_and_checks": ["A threshold is the least energy that an electron has to bring for the parts at rest, with no barrier or resonance calculated, and a negative one means that the step gives out energy. Single points in PySCF, in a triple-zeta basis with diffuse functions (quadruple zeta for CCSD(T)), on ωB97X-D3(BJ) structures, with a shared spin–orbit shift and, unless the value is vertical, zero-point energy. A member may never have been made. Each ion has the lowest form that any start reached. Other isomers weren't searched for, and may lie lower. Thresholds of attachment aren't checked against measurements."], "members": [{"member": "e⁻ + Ir(cod) → Ir⁻ + cod (L = cod, 1,5-cyclooctadiene)", "note": "ωB97M-V lies 0.30 eV outside the other functionals' range for this value, so the main value is unsure. In smaller compounds of transition metals where it did so, CCSD(T) usually lay towards the others.", "ωB97M-V": 1.59, "PBE0-D3(BJ)": 1.89, "r²SCAN-D4": 1.95, "B2GP-PLYP-D3(BJ)": 2.02}, {"member": "e⁻ + Ir(chd) → Ir⁻ + chd (L = chd, 1,3-cyclohexadiene)", "ωB97M-V": 0.69, "PBE0-D3(BJ)": 0.95, "r²SCAN-D4": 1.06, "B2GP-PLYP-D3(BJ)": 1.08, "CCSD(T)": 0.8}, {"member": "e⁻ + Ir(C4H6) → Ir⁻ + 1,3-C4H6 (L = C4H6, butadiene)", "ωB97M-V": 0.61, "PBE0-D3(BJ)": 0.85, "r²SCAN-D4": 0.93, "B2GP-PLYP-D3(BJ)": 0.87, "CCSD(T)": 0.63}, {"member": "e⁻ + Ir(C2H4) → Ir⁻ + C2H4 (L = C2H4, ethylene)", "ωB97M-V": 0.51, "PBE0-D3(BJ)": 0.63, "r²SCAN-D4": 0.62, "B2GP-PLYP-D3(BJ)": 0.66, "CCSD(T)": 0.38}, {"member": "e⁻ + Ir(CO) → Ir⁻ + CO (L = CO, carbonyl)", "ωB97M-V": 1.09, "PBE0-D3(BJ)": 1.41, "r²SCAN-D4": 1.55, "B2GP-PLYP-D3(BJ)": 1.42, "CCSD(T)": 1.05}, {"member": "e⁻ + Ir(NO) → Ir⁻ + NO (L = NO, nitrosyl)", "note": "ωB97M-V is 0.47 eV from CCSD(T) for this value, so the main value is unsure. CCSD(T) is unsure, since its triples move it by 0.67 eV for this value. Its own record has more doubts.", "ωB97M-V": 0.79, "PBE0-D3(BJ)": 1.25, "r²SCAN-D4": 1.59, "B2GP-PLYP-D3(BJ)": 1.9, "CCSD(T)": 1.26}, {"member": "e⁻ + Ir(N2) → Ir⁻ + N2 (L = N2, dinitrogen)", "ωB97M-V": -0.58, "PBE0-D3(BJ)": -0.37, "r²SCAN-D4": -0.27, "B2GP-PLYP-D3(BJ)": -0.41, "CCSD(T)": -0.74}, {"member": "e⁻ + Ir(CNMe) → Ir⁻ + CNMe (L = CNMe, methyl isocyanide)", "ωB97M-V": 1.12, "PBE0-D3(BJ)": 1.43, "r²SCAN-D4": 1.52, "B2GP-PLYP-D3(BJ)": 1.47, "CCSD(T)": 1.11}, {"member": "e⁻ + Ir(PF3) → Ir⁻ + PF3 (L = PF3, trifluorophosphine)", "ωB97M-V": 1.01, "PBE0-D3(BJ)": 1.16, "r²SCAN-D4": 1.24, "B2GP-PLYP-D3(BJ)": 1.29, "CCSD(T)": 1.01}, {"member": "e⁻ + Ir(PH3) → Ir⁻ + PH3 (L = PH3, phosphine)", "ωB97M-V": 0.56, "PBE0-D3(BJ)": 0.69, "r²SCAN-D4": 0.69, "B2GP-PLYP-D3(BJ)": 0.82, "CCSD(T)": 0.52}, {"member": "e⁻ + Ir(PMe3) → Ir⁻ + PMe3 (L = PMe3, trimethylphosphine)", "ωB97M-V": 1.15, "PBE0-D3(BJ)": 1.32, "r²SCAN-D4": 1.36, "B2GP-PLYP-D3(BJ)": 1.52, "CCSD(T)": 1.18}, {"member": "e⁻ + Ir(NH3) → Ir⁻ + NH3 (L = NH3, ammine)", "note": "In the reference determinant of B2GP-PLYP-D3(BJ), Ir(NH3) is a mixture of spins (⟨S²⟩ is 0.95, against 0.75 for a pure doublet), which makes B2GP-PLYP-D3(BJ) less sure.", "ωB97M-V": -0.4, "PBE0-D3(BJ)": -0.47, "r²SCAN-D4": -0.56, "B2GP-PLYP-D3(BJ)": -0.51, "CCSD(T)": -0.6}], "agreement": {"margin": 0.05, "all methods": {"on_each_member's_sign": {"agree": 12, "disagree": 0}, "on_each_pair's_order": {"agree": 55, "disagree": 7, "too_close_to_tell": 4}}, "PBE0-D3(BJ) against ωB97M-V": {"on_each_member's_sign": {"agree": 12, "disagree": 0}, "on_each_pair's_order": {"agree": 59, "disagree": 3, "too_close_to_tell": 4}, "mean_difference": 0.217, "mean_absolute_difference_as_percent_of_the_mean_size": 27.1, "mean_absolute_difference_in_changes_between_members_as_percent_of_their_mean_size": 21.6}, "r²SCAN-D4 against ωB97M-V": {"on_each_member's_sign": {"agree": 12, "disagree": 0}, "on_each_pair's_order": {"agree": 56, "disagree": 5, "too_close_to_tell": 5}, "mean_difference": 0.295, "mean_absolute_difference_as_percent_of_the_mean_size": 38.2, "mean_absolute_difference_in_changes_between_members_as_percent_of_their_mean_size": 36.5}, "B2GP-PLYP-D3(BJ) against ωB97M-V": {"on_each_member's_sign": {"agree": 12, "disagree": 0}, "on_each_pair's_order": {"agree": 57, "disagree": 5, "too_close_to_tell": 4}, "mean_difference": 0.332, "mean_absolute_difference_as_percent_of_the_mean_size": 41.7, "mean_absolute_difference_in_changes_between_members_as_percent_of_their_mean_size": 39.9}, "CCSD(T) against ωB97M-V": {"on_each_member's_sign": {"agree": 11, "disagree": 0}, "on_each_pair's_order": {"agree": 46, "disagree": 4, "too_close_to_tell": 5}, "mean_difference": 0.00455, "mean_absolute_difference_as_percent_of_the_mean_size": 14.2, "mean_absolute_difference_in_changes_between_members_as_percent_of_their_mean_size": 28.9}}}, {"quantity": "the threshold at 0 K of dissociative attachment, with the electron on what is lost, in eV", "methods_and_checks": ["A threshold is the least energy that an electron has to bring for the parts at rest, with no barrier or resonance calculated, and a negative one means that the step gives out energy. Single points in PySCF, in a triple-zeta basis with diffuse functions (quadruple zeta for CCSD(T)), on ωB97X-D3(BJ) structures, with a shared spin–orbit shift and, unless the value is vertical, zero-point energy. A member may never have been made. Each ion has the lowest form that any start reached. Other isomers weren't searched for, and may lie lower. Thresholds of attachment aren't checked against measurements."], "members": [{"member": "e⁻ + Ir(NO) → Ir + NO⁻ (L = NO, nitrosyl)", "note": "ωB97M-V is 0.83 eV from CCSD(T) for this value, so the main value is unsure. CCSD(T) is unsure, since its triples move it by 0.89 eV for this value. Its own record has more doubts.", "ωB97M-V": 2.07, "PBE0-D3(BJ)": 2.46, "r²SCAN-D4": 2.89, "B2GP-PLYP-D3(BJ)": 3.34, "CCSD(T)": 2.91}, {"member": "e⁻ + Ir(CNMe) → Ir + CNMe⁻ (as loosely held pieces) (L = CNMe, methyl isocyanide)", "note": "CNMe⁻ has 1 stretched or broken N–C bond (3.40 Å). Without the long bond, its pieces are CN (Hirshfeld charge -0.92) and CH3 (Hirshfeld charge -0.08). So this value isn't comparable with an intact ion's.", "ωB97M-V": 2.75, "PBE0-D3(BJ)": 3.16, "r²SCAN-D4": 3.2, "B2GP-PLYP-D3(BJ)": 3.14, "CCSD(T)": 2.92}, {"member": "e⁻ + Ir(PF3) → Ir + PF3⁻ (L = PF3, trifluorophosphine)", "note": "The spin–orbit shift, which is only rough for a transition metal's ions, is 0.33 eV for this value.", "ωB97M-V": 2.77, "PBE0-D3(BJ)": 2.77, "r²SCAN-D4": 3.0, "B2GP-PLYP-D3(BJ)": 3.13, "CCSD(T)": 3.11}], "agreement": {"margin": 0.05, "all methods": {"on_each_member's_sign": {"agree": 3, "disagree": 0}, "on_each_pair's_order": {"agree": 0, "disagree": 3}}, "PBE0-D3(BJ) against ωB97M-V": {"on_each_member's_sign": {"agree": 3, "disagree": 0}, "on_each_pair's_order": {"agree": 2, "disagree": 0, "too_close_to_tell": 1}, "mean_difference": 0.267, "mean_absolute_difference_as_percent_of_the_mean_size": 10.5, "mean_absolute_difference_in_changes_between_members_as_percent_of_their_mean_size": 58.6}, "r²SCAN-D4 against ωB97M-V": {"on_each_member's_sign": {"agree": 3, "disagree": 0}, "on_each_pair's_order": {"agree": 2, "disagree": 0, "too_close_to_tell": 1}, "mean_difference": 0.5, "mean_absolute_difference_as_percent_of_the_mean_size": 19.8, "mean_absolute_difference_in_changes_between_members_as_percent_of_their_mean_size": 84.3}, "B2GP-PLYP-D3(BJ) against ωB97M-V": {"on_each_member's_sign": {"agree": 3, "disagree": 0}, "on_each_pair's_order": {"agree": 0, "disagree": 2, "too_close_to_tell": 1}, "mean_difference": 0.673, "mean_absolute_difference_as_percent_of_the_mean_size": 26.6, "mean_absolute_difference_in_changes_between_members_as_percent_of_their_mean_size": 130.0}, "CCSD(T) against ωB97M-V": {"on_each_member's_sign": {"agree": 3, "disagree": 0}, "on_each_pair's_order": {"agree": 1, "disagree": 0, "too_close_to_tell": 2}, "mean_difference": 0.45, "mean_absolute_difference_as_percent_of_the_mean_size": 17.8, "mean_absolute_difference_in_changes_between_members_as_percent_of_their_mean_size": 95.7}}}]}